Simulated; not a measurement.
{"material": "amorphous SiO₂/largely crystalline HfO₂ with an oxide layer of 75% W and 25% Sr", "family": "dipole layers between amorphous silica and largely crystalline hafnia", "design": {"dopant": "W", "codopant": "Sr", "share": 25}, "added_cations_1e14_per_cm2": {"Sr": 1.81, "W": 5.44}, "method": "Learned potentials made this structure. NEP89 quenched the two films, and PET-MAD relaxed them, and then, with every mass set to 25 u, melted the middle of the stack at 5000 K, held it at 3200 K for 4.5 ps, cooled it to 1400 K in 9 ps and then to 100 K, and relaxed it. r²SCAN at 500 eV (PAW, Γ point, dipole correction) then relaxed it for up to 12 steps, towards 0.12 eV/Å. Atoms tagged 0 stayed where the potentials put them, and those tagged 2 moved as one body. The undoped stacks' and crystalline oxides' values were calculated beforehand in the DFT code, with the same PAW files. A threshold shift is the vacuum step of a blank, which is the same stack with a layer of HfO₂, less this stack's.", "check_against_measurements": "This method missed its check: for six elements, differences between mean shifts were 0.32 V off, where 0.25 was allowed and predicting no change gives 0.44. That supports a large change's direction, and not its size. The other quantities are unchecked. Measured with Sr alone, in other stacks: the most negative of five caps of unknown dose (Kirsch et al., Applied Physics Letters, 2008), whose shifts were 0.25 to 0.6 V in size (Sivasubramani et al., VLSI Symposium 2007). No measured shift was compared for W.", "limits": "There is no silicon channel, gate metal or fixed charge, and the layer was put at the interface by hand. The potentials have no explicit long-range electrostatics. PET-MAD's energies favour large dipoles more than r²SCAN's do, so it probably exaggerates differences between layers. The slab's free faces can set its gap. The melt's height is fixed by an assumed volume for each oxide, which the added thickness mostly repeats.", "note": "This is one small glass. Its step scatters from glass to glass by 0.6 to 1.2 V, depending on the layer, so only the mean of many is a prediction. A state's shares are as the DFT code divides it among the atoms, and another division would give other shares.", "zero_of_the_shifts": "The blank only adds HfO₂ to HfO₂, which should shift nothing, yet its vacuum step lies 0.26 ± 0.05 V from that of the stack with no layer, for an unknown cause. So the zero of these shifts is unsure by about that much, and those from the blank were mostly more negative than the measured ones.", "threshold_shift_of_all_cells_V": {"mean": -0.501, "standard_error": 0.077, "cells": 128, "mean_from_the_stack_with_no_layer": -0.236}, "r2SCAN": {"vacuum_step_hafnia_less_silica_eV": -2.571, "slab_gap_eV": 2.252, "highest_filled_state_shares": {"O": 0.94, "Si": 0.04, "Hf": 0.0, "W": 0.0, "Sr": 0.01}, "lowest_empty_state_shares": {"O": 0.4, "Si": 0.01, "Hf": 0.03, "W": 0.56, "Sr": 0.0}, "threshold_shift_V": 1.555, "largest_force_left_eV_per_angstrom": 0.106, "dopants": {"Sr": {"effective_coordination_number": 4.23, "oxygen_bond_angstrom": 2.462, "share_of_its_oxygens_on_Si": 0.5, "share_of_its_oxygens_on_Hf": 0.1}, "W": {"effective_coordination_number": 4.28, "oxygen_bond_angstrom": 1.821, "share_of_its_oxygens_on_Si": 0.3, "share_of_its_oxygens_on_Hf": 0.41}}, "Si_O_Si_bridges": 43, "oxygens_on_one_Si": 10, "O_O_bonds": 0}, "structure_from_the_learned_potentials": {"cell_angstrom": [10.5, 10.5, 31.0], "elements": "O Si O O O Si Si Si Si O O Si O O O O Si O O O O O O Si O Si O O O O O Si O O O O Si O O Si O O Si O Si Si O O O Si Si Si Si O Si Si O Si O O O Si Si O O O O O O O O O O Hf O O O Hf Hf Hf O O O Hf O O O O Hf Hf Hf Hf O Hf Hf O O O O O Hf Hf O O O Hf Hf Hf O O O O O O O Hf O O O O O O O Hf O O Hf Hf Hf O O Hf O O O O Hf O O O O O O Hf O W W O O W Sr W Sr O O O O O O O O O W O O W O O O O O O", "tags": "1001110111111100000110001101011101111010101110000101000111010000011100012222111221212111111121221122212122212222111211122112121221112211221122121111111111111111111111111111", "positions_angstrom": [[4.493, 0.717, 11.703], [4.524, 10.298, 6.105], [1.972, 4.996, 6.651], [2.985, 10.441, 9.839], [4.777, 4.132, 11.067], [4.145, 1.838, 14.492], [3.104, 3.962, 7.221], [8.432, 5.961, 11.695], [5.6, 10.058, 11.511], [0.795, 8.342, 10.705], [7.637, 7.049, 12.575], [2.005, 0.074, 13.456], [2.995, 2.489, 10.228], [7.338, 2.507, 10.106], [4.598, 0.019, 7.743], [3.506, 0.895, 5.442], [0.924, 6.164, 7.116], [7.426, 4.479, 6.498], [9.435, 8.549, 8.815], [2.06, 9.028, 12.966], [6.99, 0.348, 11.663], [1.912, 10.171, 7.047], [0.801, 6.593, 8.685], [9.848, 1.529, 6.449], [10.188, 8.508, 15.673], [6.799, 8.095, 13.472], [3.828, 8.836, 5.881], [8.861, 2.136, 12.087], [4.62, 3.964, 6.554], [5.707, 1.659, 14.901], [4.027, 2.973, 13.33], [10.379, 7.504, 9.676], [3.237, 8.404, 8.4], [7.66, 4.545, 16.26], [7.286, 5.119, 10.892], [0.713, 4.763, 16.718], [3.062, 1.083, 10.967], [7.57, 10.186, 7.698], [10.493, 6.919, 19.971], [2.565, 8.672, 6.925], [10.025, 9.435, 12.767], [9.697, 3.078, 6.856], [8.278, 3.359, 12.961], [5.672, 8.88, 12.614], [5.098, 4.034, 12.634], [2.15, 1.126, 6.325], [9.974, 0.565, 7.762], [9.91, 5.659, 6.732], [6.497, 2.114, 7.085], [3.275, 4.104, 10.285], [7.138, 0.727, 6.515], [8.04, 1.318, 10.941], [8.919, 4.444, 7.204], [8.658, 4.427, 8.823], [4.135, 9.626, 9.028], [7.334, 4.071, 9.681], [5.364, 9.344, 10.048], [0.688, 8.338, 12.338], [6.092, 4.233, 8.7], [1.915, 1.01, 12.115], [2.488, 2.455, 7.221], [8.942, 10.105, 8.58], [6.124, 3.7, 7.157], [1.508, 7.546, 6.442], [8.492, 1.073, 5.67], [9.038, 4.756, 12.664], [8.895, 0.339, 10.018], [9.391, 6.582, 10.581], [3.309, 4.565, 8.686], [6.03, 0.002, 5.569], [0.724, 1.404, 5.592], [2.282, 4.894, 11.207], [3.623, 2.734, 23.74], [5.373, 3.851, 24.022], [0.126, 5.261, 23.54], [5.366, 5.222, 25.49], [1.754, 4.103, 21.878], [7.036, 0.254, 21.429], [7.164, 5.443, 21.432], [7.126, 1.268, 25.131], [7.124, 0.011, 23.549], [8.893, 4.209, 21.768], [1.872, 10.472, 25.503], [5.304, 2.896, 20.165], [7.121, 7.985, 23.732], [5.341, 9.33, 21.884], [9.197, 6.37, 17.83], [7.014, 1.706, 19.775], [3.608, 0.192, 21.406], [3.649, 5.549, 21.428], [0.065, 5.459, 21.461], [1.961, 2.876, 20.188], [3.612, 5.262, 23.54], [5.362, 8.085, 20.258], [8.877, 3.85, 24.024], [8.87, 5.224, 25.491], [3.908, 0.169, 17.392], [5.422, 4.1, 21.892], [8.879, 10.472, 25.501], [5.374, 10.472, 25.504], [5.371, 9.102, 24.031], [1.915, 8.042, 20.143], [3.62, 0.01, 23.547], [6.001, 7.353, 14.692], [0.126, 2.735, 23.742], [3.617, 6.513, 25.125], [1.874, 3.852, 24.028], [0.168, 0.283, 21.437], [0.125, 0.012, 23.543], [0.12, 7.986, 23.735], [5.377, 2.415, 25.551], [1.866, 7.665, 25.555], [8.787, 6.727, 21.715], [5.461, 6.654, 21.663], [1.934, 1.367, 21.608], [3.625, 1.265, 25.131], [7.195, 6.879, 19.657], [9.256, 0.896, 18.258], [8.872, 9.385, 21.919], [1.876, 2.414, 25.558], [5.371, 7.662, 25.553], [3.428, 0.442, 14.171], [6.652, 4.418, 19.689], [7.118, 6.515, 25.12], [3.28, 2.379, 15.812], [7.116, 5.261, 23.536], [7.421, 5.388, 18.084], [8.872, 9.103, 24.027], [0.126, 1.263, 25.131], [1.856, 2.326, 18.091], [5.006, 2.816, 18.04], [8.864, 8.177, 20.315], [7.128, 2.736, 23.737], [8.867, 7.664, 25.552], [7.091, 9.354, 19.972], [3.612, 4.128, 20.025], [1.869, 9.103, 24.028], [3.619, 7.985, 23.741], [5.35, 4.058, 15.557], [1.895, 9.34, 21.855], [1.87, 5.223, 25.502], [8.875, 2.415, 25.558], [3.618, 1.595, 19.752], [0.119, 6.516, 25.125], [5.803, 6.163, 17.106], [8.834, 2.08, 19.42], [5.087, 5.899, 15.397], [0.102, 2.05, 20.126], [8.521, 2.879, 14.515], [9.559, 9.688, 14.61], [1.965, 5.357, 13.421], [6.964, 2.95, 15.604], [0.055, 2.145, 16.276], [5.324, 1.374, 21.603], [8.984, 0.543, 15.56], [3.647, 9.328, 19.923], [8.873, 3.673, 18.583], [3.71, 6.899, 19.878], [1.878, 6.637, 21.601], [0.134, 9.407, 19.965], [0.779, 4.626, 19.528], [1.622, 7.108, 18.087], [3.569, 1.827, 17.588], [6.636, 3.504, 12.986], [7.313, 2.065, 16.999], [0.424, 5.8, 18.1], [0.412, 6.926, 12.968], [0.807, 0.392, 14.514], [7.811, 9.083, 14.216], [3.411, 6.207, 15.581], [8.801, 1.265, 21.305], [4.861, 5.417, 13.447]]}, "structure_after_r2SCAN": {"cell_angstrom": [10.5, 10.5, 31.0], "elements": "O Si O O O Si Si Si Si O O Si O O O O Si O O O O O O Si O Si O O O O O Si O O O O Si O O Si O O Si O Si Si O O O Si Si Si Si O Si Si O Si O O O Si Si O O O O O O O O O O Hf O O O Hf Hf Hf O O O Hf O O O O Hf Hf Hf Hf O Hf Hf O O O O O Hf Hf O O O Hf Hf Hf O O O O O O O Hf O O O O O O O Hf O O Hf Hf Hf O O Hf O O O O Hf O O O O O O Hf O W W O O W Sr W Sr O O O O O O O O O W O O W O O O O O O", "tags": "1001110111111100000110001101011101111010101110000101000111010000011100012222111221212111111121221122212122212222111211122112121221112211221122121111111111111111111111111111", "positions_angstrom": [[4.477, 0.69, 11.742], [4.524, 10.298, 6.105], [1.972, 4.996, 6.651], [2.99, 10.452, 9.84], [4.783, 4.161, 11.1], [4.104, 1.891, 14.552], [3.104, 3.962, 7.221], [8.439, 5.969, 11.694], [5.598, 10.049, 11.517], [0.785, 8.363, 10.707], [7.641, 7.046, 12.588], [1.995, 0.112, 13.468], [3.043, 2.502, 10.253], [7.337, 2.52, 10.131], [4.598, 0.019, 7.743], [3.506, 0.895, 5.442], [0.924, 6.164, 7.116], [7.426, 4.479, 6.498], [9.435, 8.549, 8.815], [2.031, 9.062, 12.984], [6.977, 0.352, 11.664], [1.912, 10.171, 7.047], [0.801, 6.593, 8.685], [9.848, 1.529, 6.449], [10.208, 8.548, 15.668], [6.818, 8.104, 13.48], [3.828, 8.836, 5.881], [8.818, 2.128, 12.142], [4.62, 3.964, 6.554], [5.661, 1.733, 14.994], [4.013, 3.006, 13.373], [10.382, 7.51, 9.672], [3.237, 8.404, 8.4], [7.588, 4.635, 16.334], [7.293, 5.124, 10.894], [0.591, 4.845, 16.826], [3.073, 1.087, 10.974], [7.57, 10.186, 7.698], [10.374, 7.001, 20.071], [2.565, 8.672, 6.925], [10.002, 9.502, 12.761], [9.697, 3.078, 6.856], [8.256, 3.38, 12.99], [5.68, 8.869, 12.622], [5.079, 4.065, 12.667], [2.15, 1.126, 6.325], [9.974, 0.565, 7.762], [9.91, 5.659, 6.732], [6.497, 2.114, 7.085], [3.292, 4.119, 10.285], [7.138, 0.727, 6.515], [8.033, 1.322, 10.953], [8.919, 4.444, 7.204], [8.658, 4.427, 8.823], [4.135, 9.626, 9.028], [7.336, 4.077, 9.678], [5.358, 9.346, 10.055], [0.649, 8.395, 12.335], [6.092, 4.233, 8.7], [1.918, 1.033, 12.121], [2.488, 2.455, 7.221], [8.942, 10.105, 8.58], [6.124, 3.7, 7.157], [1.508, 7.546, 6.442], [8.492, 1.073, 5.67], [9.029, 4.761, 12.668], [8.887, 0.348, 10.021], [9.39, 6.59, 10.577], [3.309, 4.565, 8.686], [6.03, 0.002, 5.569], [0.724, 1.404, 5.592], [2.303, 4.925, 11.196], [3.486, 2.806, 23.821], [5.236, 3.922, 24.102], [-0.011, 5.333, 23.62], [5.229, 5.293, 25.571], [1.635, 4.178, 21.96], [6.912, 0.332, 21.506], [7.028, 5.516, 21.501], [6.989, 1.34, 25.212], [6.987, 0.083, 23.63], [8.753, 4.271, 21.845], [1.735, 10.543, 25.584], [5.18, 2.97, 20.234], [6.983, 8.057, 23.812], [5.211, 9.403, 21.968], [9.077, 6.487, 17.928], [6.916, 1.803, 19.877], [3.482, 0.271, 21.478], [3.513, 5.62, 21.51], [-0.06, 5.528, 21.538], [1.844, 2.951, 20.257], [3.474, 5.333, 23.62], [5.23, 8.156, 20.341], [8.74, 3.921, 24.105], [8.733, 5.296, 25.572], [3.776, 0.226, 17.476], [5.295, 4.17, 21.971], [8.741, 10.544, 25.582], [5.236, 10.544, 25.585], [5.234, 9.174, 24.112], [1.784, 8.115, 20.234], [3.483, 0.082, 23.628], [6.033, 7.361, 14.714], [-0.012, 2.806, 23.823], [3.48, 6.584, 25.206], [1.737, 3.924, 24.108], [0.038, 0.364, 21.525], [-0.012, 0.084, 23.624], [-0.018, 8.058, 23.816], [5.24, 2.486, 25.631], [1.729, 7.737, 25.635], [8.652, 6.795, 21.794], [5.334, 6.73, 21.745], [1.815, 1.44, 21.688], [3.488, 1.337, 25.212], [7.075, 6.961, 19.75], [9.188, 1.094, 18.343], [8.739, 9.453, 22.003], [1.739, 2.486, 25.639], [5.234, 7.734, 25.634], [3.4, 0.491, 14.218], [6.485, 4.518, 19.746], [6.981, 6.587, 25.201], [3.214, 2.43, 15.864], [6.979, 5.332, 23.616], [7.295, 5.505, 18.149], [8.734, 9.174, 24.108], [-0.012, 1.335, 25.212], [1.742, 2.385, 18.164], [4.914, 2.846, 18.119], [8.735, 8.248, 20.395], [6.99, 2.807, 23.818], [8.73, 7.736, 25.632], [6.96, 9.438, 20.059], [3.489, 4.203, 20.106], [1.732, 9.174, 24.109], [3.482, 8.057, 23.821], [5.293, 4.134, 15.642], [1.753, 9.416, 21.941], [1.733, 5.294, 25.582], [8.738, 2.487, 25.638], [3.494, 1.671, 19.827], [-0.018, 6.588, 25.205], [5.704, 6.267, 17.167], [8.73, 2.226, 19.541], [5.049, 5.97, 15.431], [-0.027, 2.173, 20.283], [8.5, 2.956, 14.568], [9.564, 9.734, 14.622], [2.067, 5.56, 13.368], [6.929, 3.038, 15.648], [0.006, 2.196, 16.268], [5.195, 1.447, 21.679], [8.967, 0.559, 15.611], [3.514, 9.404, 20.01], [8.748, 3.839, 18.749], [3.57, 6.972, 19.983], [1.742, 6.714, 21.701], [-0.008, 9.504, 20.046], [0.676, 4.72, 19.616], [1.5, 7.203, 18.178], [3.46, 1.89, 17.653], [6.613, 3.543, 13.05], [7.275, 2.157, 17.047], [0.302, 5.897, 18.186], [0.36, 6.988, 12.97], [0.784, 0.438, 14.513], [7.826, 9.102, 14.217], [3.377, 6.322, 15.581], [8.674, 1.342, 21.412], [4.832, 5.446, 13.49]]}, "run_times": ["melt and quench of 2 cells with the learned potential PET-MAD, 64 runs (172 atoms): 2,326 to 5,954 s each on 4 vCPUs (AMD EPYC, Intel Xeon).", "r²SCAN relaxation, 128 runs (172 atoms): 147 to 1,812 s each on 16 vCPUs (AMD EPYC, Intel Xeon).", "HSE06 single point, 4 runs (172 atoms): 486 to 867 s each on 16 vCPUs (AMD EPYC, Intel Xeon)."]}